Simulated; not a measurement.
{"formula": "CaNF", "space_group": "C2/m", "property": "magnetic ground state among collinear orders", "method": {"name": "r²SCAN", "program": "dft", "known_error": "On insulators without a U in our tests, it told rightly whether a magnet has a net moment or is an antiferromagnet in 124 of 135, missed measured ordered moments by 0.4 μB on average, and gave an order to 9 of 22 that really have none. Its competing phases and elements may have used any of our builds. Put on one zero, their energies agreed within 0.13 meV per atom in nine of ten, but about one magnetic run in fifty ended in another state."}, "notes": ["The moments are spins alone, and a site's is that within a sphere whose radius is about 0.4 of its atom's shortest bond.", "Where the moments lie on non-metals, the gap in r²SCAN can be far narrower than a hybrid functional's."], "caution": "Some of these results are doubtful; see the notes after them.", "values": {"magnetic_order": "antiferromagnetic", "kind_of_order_is_decided_in_this_method": true, "net_moment_μB_per_formula_unit": 0.0, "site_moments_μB": {"N": [0.33, -0.33]}, "list_of_orders": [{"order": "the ground state's order (spins opposed in none of the N–N pairs at 3.03 Å, all at 3.20 Å and all at 6.21 Å)", "energy_meV_per_magnetic_atom": -55}, {"order": "spins opposed in none of the N–N pairs at 3.03 Å, all at 3.20 Å and none at 6.21 Å", "energy_meV_per_magnetic_atom": -55}, {"order": "spins opposed in all of the N–N pairs at 3.03 Å, half at 3.20 Å and all at 6.21 Å", "energy_meV_per_magnetic_atom": -38}, {"order": "spins opposed in all of the N–N pairs at 3.03 Å, half at 3.20 Å and none at 6.21 Å", "energy_meV_per_magnetic_atom": -38}, {"order": "parallel spins", "energy_meV_per_magnetic_atom": 0}]}, "structure": {"cell": {"a": 6.088, "b": 4.314, "c": 6.21, "beta": 91.29}, "sites": [["Ca", "4i", 0.1805, 0, 0.7526], ["N", "4g", 0, 0.3532, 0], ["F", "4i", 0.1918, 0, 0.3774]], "relaxed_in": "r²SCAN", "starting_structure": "a calculated one from the Alexandria database"}, "ground_state": {"method": "r²SCAN", "program": "dft", "energy_above_hull_meV_per_atom": 68}, "notes_on_the_results": {"notes": ["By their coarse meshes of k-points, the list's energies can be several meV off.", "Spins are parallel out to 3.05 Å, and opposed in all of the N–N pairs at 3.17 Å and in all at 3.73 Å.", "This is the lowest state found from seven collinear starts. The list's distances and energies, per N, are from rougher runs with fewer k-points, on the structure relaxed from parallel spins. With the two compared states relaxed and with the full k-points, this state lies 56 meV per N below parallel spins. The list leaves out further states, from −0.4 up. In the list, the state at 0 is a metal."]}}